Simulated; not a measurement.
{"formula": "MgTi2O5", "space_group": "Cmcm", "property": "elastic stiffness", "method": {"name": "r²SCAN, from the stresses under strains of about 1% with the atoms relaxed, at 0 K", "program": "dft", "known_error": "In our tests of r²SCAN on semiconductors and insulators without moments, the bulk modulus was typically 6% from the measured one (167 crystals), and the shear modulus 4%, mostly too high (57)."}, "notes": ["The constants are the independent ones, in Voigt's notation, with x along a and y in the plane of a and b.", "The first three moduli are a polycrystal's, as Hill's means of Reuss's and Voigt's bounds, and they give the sound speeds and the Debye temperature. The hydrostatic bulk modulus is a single crystal's, in the limit of zero pressure. The minimum conductivity is Cahill's estimate of what vibrations alone would carry in the same solid fully disordered, at high temperature, and isn't the crystal's.", "An elastically stable crystal can still have unstable vibrations.", "The remaining notes are on the crystal's structure and ground state.", "A crystal with this formula and space group has been made, but this one began from another, predicted structure, and needn't have the same arrangement of atoms.", "In a wide-gap oxide of Ti, V, Nb, Ta, Mo or W, the gap in r²SCAN is typically 0 to 15% below the measured edge of absorption, by our tests."], "caution": "Some of these results are doubtful; see the notes after them.", "values": {"bulk_modulus_GPa": 102, "shear_modulus_GPa": 39.0, "young_modulus_GPa": 104, "poisson_ratio": 0.33, "elastically_stable": true, "elastic_constants_GPa": {"C11": 206, "C12": 72.7, "C13": 101, "C22": 151, "C23": 43.4, "C33": 161, "C44": 26.4, "C55": 93.9, "C66": 14.4}, "density_g_per_cm3": 3.17, "hydrostatic_bulk_modulus_GPa": 98.0, "bulk_modulus_bounds_GPa": [98.0, 106], "shear_modulus_bounds_GPa": [31.1, 47.0], "universal_anisotropy_index": 2.6, "bulk_over_shear_modulus": 2.61, "young_moduli_along_x_y_z_GPa": [128, 124, 111], "linear_compressibilities_along_x_y_z_per_TPa": [1.04, 4.91, 4.25], "longitudinal_sound_speed_km_per_s": 6.97, "transverse_sound_speed_km_per_s": 3.51, "mean_sound_speed_km_per_s": 3.94, "debye_temperature_K": 497, "minimum_lattice_thermal_conductivity_W_per_m_K": 1.4}, "measured": ["Measured: Young's modulus 250 GPa (298 K).", "Measured: Young's modulus 241 GPa (polycrystal).", "Measured: bulk modulus 158 GPa (karrooite, pseudobrookite type, disordered cations, isothermal, K' fixed at 4, high-pressure X-ray diffraction).", "Measured: density 3.58 g/cm³.", "Measured: density 3.66 g/cm³."], "structure": {"cell": {"a": 3.702, "b": 9.998, "c": 11.325}, "sites": [["Mg", "4c", 0, 0.1035, 0.25], ["Ti", "8f", 0, 0.2025, 0.5983], ["O", "4c", 0, 0.7002, 0.25], ["O", "8f", 0, 0.0387, 0.6285], ["O", "8f", 0, 0.2383, 0.0773]], "relaxed_in": "r²SCAN", "starting_structure": "a calculated one from the Materials Project"}, "ground_state": {"method": "r²SCAN", "program": "dft", "energy_above_hull_meV_per_atom": 105, "magnetic_order": "none"}, "notes_on_the_results": {"notes": ["The crystal is so anisotropic that its polycrystal's shear modulus, and what follows from that, is only a rough guide.", "The remaining notes are on the crystal's structure and ground state.", "The crystal lies 105 meV per atom above another structure of this formula, one from the Materials Project in space group Cmcm too but with its atoms arranged differently."]}, "run_times": {"this_property": ["r²SCAN relaxation in a fixed cell for the elastic constants, 7 runs (16 atoms, 96 k-points): from 6 s (1 step) to 21 s (6 steps) on 16 vCPUs (AMD EPYC), summing to 84 s."]}}